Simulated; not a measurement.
{"material": "amorphous SiO₂/largely crystalline HfO₂ with an oxide layer of Al", "family": "dipole layers between amorphous silica and largely crystalline hafnia", "design": {"dopant": "Al", "codopant": null, "share": 50}, "added_cations_1e14_per_cm2": {"Al": 7.26}, "method": "Learned potentials made this structure. NEP89 quenched the two films, and PET-MAD relaxed them, and then, with every mass set to 25 u, melted the middle of the stack at 5000 K, held it at 3200 K for 4.5 ps, cooled it to 1400 K in 9 ps and then to 100 K, and relaxed it. r²SCAN at 500 eV (PAW, Γ point, dipole correction) then relaxed it for up to 12 steps, towards 0.12 eV/Å. Atoms tagged 0 stayed where the potentials put them, and those tagged 2 moved as one body. The undoped stacks' and crystalline oxides' values were calculated beforehand in the DFT code, with the same PAW files. A threshold shift is the vacuum step of a blank, which is the same stack with a layer of HfO₂, less this stack's.", "check_against_measurements": "This method missed its check: for six elements, differences between mean shifts were 0.32 V off, where 0.25 was allowed and predicting no change gives 0.44. That supports a large change's direction, and not its size. The other quantities are unchecked. Measured with Al alone, in other stacks: +40 mV for each 10¹⁴/cm² (Suarez-Segovia et al., IEEE Electron Device Letters), and +0.12 V for 0.56 nm of its oxide (Zheng et al., IEEE Transactions on Electron Devices, 2022).", "limits": "There is no silicon channel, gate metal or fixed charge, and the layer was put at the interface by hand. The potentials have no explicit long-range electrostatics. PET-MAD's energies favour large dipoles more than r²SCAN's do, so it probably exaggerates differences between layers. The slab's free faces can set its gap. The melt's height is fixed by an assumed volume for each oxide, which the added thickness mostly repeats.", "note": "This is one small glass. Its step scatters from glass to glass by 0.6 to 1.2 V, depending on the layer, so only the mean of many is a prediction. A state's shares are as the DFT code divides it among the atoms, and another division would give other shares.", "zero_of_the_shifts": "The blank only adds HfO₂ to HfO₂, which should shift nothing, yet its vacuum step lies 0.26 ± 0.05 V from that of the stack with no layer, for an unknown cause. So the zero of these shifts is unsure by about that much, and those from the blank were mostly more negative than the measured ones.", "threshold_shift_of_all_cells_V": {"mean": 0.183, "standard_error": 0.08, "cells": 128, "mean_from_the_stack_with_no_layer": 0.448}, "r2SCAN": {"vacuum_step_hafnia_less_silica_eV": -1.864, "slab_gap_eV": 4.107, "highest_filled_state_shares": {"O": 0.94, "Si": 0.0, "Hf": 0.04, "Al": 0.02}, "lowest_empty_state_shares": {"O": 0.48, "Si": 0.0, "Hf": 0.48, "Al": 0.04}, "threshold_shift_V": 1.096, "largest_force_left_eV_per_angstrom": 0.653, "dopants": {"Al": {"effective_coordination_number": 4.02, "oxygen_bond_angstrom": 1.804, "share_of_its_oxygens_on_Si": 0.18, "share_of_its_oxygens_on_Hf": 0.86}}, "Si_O_Si_bridges": 44, "oxygens_on_one_Si": 8, "O_O_bonds": 0}, "structure_from_the_learned_potentials": {"cell_angstrom": [10.5, 10.5, 29.0], "elements": "O Si Si O O Si Si O O Si O O O O O O Si Si O O O O O Si O O O O O Si O O Si Si Si O O O O O Si O Si O O Si O Si O O O O O O Si Si Si O Si O Si O O O O O Si Si Si O O O O O Hf O O O O O Hf O Hf O Hf O O O O Hf O O O O O Hf O Hf Hf O Hf O O Hf Hf O O O O Hf O O Hf O O Hf Hf O Hf Hf O Hf Hf O O O Hf O O O O Hf O Hf O O Hf Hf O O O O O O Al O Al O Al Al Al Al O O O O O Al O O O Al O O", "tags": "10001001011011011111001100001111101001110010110010011001110010110010011122221221212122121122222112222121121211221221121211111121211221122211111111111111111111111111", "positions_angstrom": [[0.994, 2.771, 11.001], [0.858, 0.258, 6.817], [0.683, 7.931, 6.469], [0.767, 7.976, 8.099], [7.637, 2.202, 12.986], [5.648, 7.048, 6.723], [1.409, 3.101, 6.882], [4.689, 5.904, 13.026], [6.904, 7.275, 5.671], [3.882, 1.002, 13.063], [2.506, 7.148, 12.219], [8.52, 2.298, 8.344], [3.597, 0.258, 14.446], [5.209, 8.12, 11.822], [2.857, 6.079, 8.188], [9.577, 0.929, 11.637], [1.32, 6.033, 11.857], [6.711, 1.234, 12.121], [10.22, 6.416, 11.766], [2.322, 9.047, 10.032], [10.346, 3.455, 6.624], [1.143, 9.414, 5.935], [2.793, 2.237, 12.884], [10.347, 10.012, 11.743], [4.306, 6.373, 6.067], [8.108, 4.556, 7.123], [7.948, 8.412, 7.756], [8.141, 2.042, 5.871], [6.92, 10.117, 12.174], [7.786, 2.713, 9.751], [8.985, 3.234, 10.73], [1.582, 5.634, 10.318], [4.14, 6.907, 11.895], [8.178, 8.204, 6.135], [6.604, 8.776, 11.309], [1.36, 10.481, 8.34], [1.685, 6.778, 5.941], [2.899, 1.235, 10.055], [6.422, 9.286, 9.766], [3.866, 10.335, 11.924], [8.206, 0.493, 6.425], [6.148, 6.028, 7.872], [10.055, 2.474, 11.663], [6.993, 0.261, 7.52], [1.747, 4.782, 12.868], [2.648, 10.373, 10.905], [1.627, 2.932, 8.469], [8.802, 3.104, 6.948], [10.2, 9.283, 10.268], [5.395, 8.51, 7.453], [6.852, 3.969, 9.374], [6.884, 1.629, 10.526], [4.197, 6.253, 10.411], [9.749, 0.4, 6.939], [2.838, 5.842, 6.594], [2.22, 2.684, 9.931], [8.619, 6.29, 11.192], [7.984, 5.205, 12.199], [6.639, 9.308, 8.188], [1.596, 1.596, 6.249], [2.455, 3.588, 13.717], [2.412, 4.269, 6.309], [7.838, 7.72, 11.418], [9.572, 8.419, 15.774], [9.667, 7.594, 5.945], [8.064, 9.692, 5.43], [3.042, 5.428, 9.66], [0.899, 9.18, 9.19], [7.376, 5.182, 8.44], [8.374, 5.958, 9.563], [9.938, 3.047, 13.243], [3.357, 3.85, 9.973], [4.654, 6.683, 21.759], [4.324, 8.433, 23.57], [3.176, 10.183, 23.144], [7.133, 4.933, 23.523], [8.945, 2.254, 15.844], [9.577, 8.436, 23.567], [7.176, 10.187, 21.564], [3.189, 8.42, 19.44], [0.512, 1.433, 22.037], [1.082, 7.194, 17.551], [5.768, 4.932, 22.045], [8.547, 8.549, 19.618], [3.178, 3.183, 23.141], [1.881, 4.939, 23.52], [5.519, 6.979, 18.056], [7.182, 6.677, 21.562], [5.97, 8.486, 19.952], [7.413, 10.228, 19.43], [4.652, 3.183, 21.751], [4.65, 10.186, 21.759], [9.903, 6.687, 21.754], [1.879, 1.433, 23.51], [9.576, 4.939, 23.57], [4.841, 1.477, 18.124], [3.325, 6.06, 15.799], [8.432, 6.684, 23.147], [5.767, 1.436, 22.048], [9.574, 1.429, 23.565], [8.43, 3.184, 23.152], [0.611, 8.391, 19.84], [1.926, 3.187, 21.557], [3.011, 3.837, 16.612], [2.458, 10.431, 15.976], [7.182, 3.184, 21.566], [3.32, 0.936, 19.248], [9.902, 3.187, 21.762], [1.681, 8.638, 15.148], [5.18, 5.6, 14.872], [9.896, 10.184, 21.749], [7.135, 8.433, 23.516], [7.57, 8.372, 15.978], [1.926, 10.18, 21.557], [1.931, 6.683, 21.557], [7.363, 3.612, 16.63], [7.126, 6.932, 19.376], [4.321, 1.438, 23.57], [1.897, 6.69, 19.395], [3.178, 6.682, 23.145], [1.41, 3.439, 17.624], [1.997, 3.059, 19.446], [9.936, 8.515, 17.986], [3.794, 3.881, 14.616], [8.553, 1.296, 19.689], [8.244, 7.167, 17.623], [0.517, 4.938, 22.043], [1.455, 3.22, 15.007], [1.883, 8.435, 23.514], [6.609, 1.818, 16.902], [3.429, 1.726, 16.632], [8.43, 10.183, 23.146], [7.132, 1.438, 23.525], [1.875, 10.118, 19.468], [3.511, 8.854, 16.9], [4.323, 4.929, 23.564], [0.516, 8.437, 22.039], [5.764, 8.435, 22.045], [3.206, 5.662, 18.362], [0.892, 1.443, 19.93], [1.021, 4.885, 19.934], [7.164, 4.404, 14.743], [5.645, 10.06, 18.084], [6.056, 1.65, 19.82], [8.028, 3.852, 13.26], [0.965, 9.994, 17.67], [4.904, 5.212, 18.444], [5.302, 1.668, 12.8], [2.422, 7.494, 16.314], [7.954, 0.774, 16.273], [4.654, 8.55, 18.406], [7.579, 2.719, 19.814], [5.459, 4.492, 16.826], [5.962, 5.18, 19.868], [7.87, 3.867, 18.508], [1.375, 0.011, 11.894], [9.969, 9.164, 13.03], [10.458, 2.216, 14.836], [8.416, 10.037, 17.526], [7.356, 10.117, 15.16], [3.976, 3.389, 18.581], [0.111, 9.27, 14.626], [0.556, 0.524, 15.014], [6.299, 7.183, 15.132]]}, "structure_after_r2SCAN": {"cell_angstrom": [10.5, 10.5, 29.0], "elements": "O Si Si O O Si Si O O Si O O O O O O Si Si O O O O O Si O O O O O Si O O Si Si Si O O O O O Si O Si O O Si O Si O O O O O O Si Si Si O Si O Si O O O O O Si Si Si O O O O O Hf O O O O O Hf O Hf O Hf O O O O Hf O O O O O Hf O Hf Hf O Hf O O Hf Hf O O O O Hf O O Hf O O Hf Hf O Hf Hf O Hf Hf O O O Hf O O O O Hf O Hf O O Hf Hf O O O O O O Al O Al O Al Al Al Al O O O O O Al O O O Al O O", "tags": "10001001011011011111001100001111101001110010110010011001110010110010011122221221212122121122222112222121121211221221121211111121211221122211111111111111111111111111", "positions_angstrom": [[0.976, 2.803, 10.972], [0.858, 0.258, 6.817], [0.683, 7.931, 6.469], [0.767, 7.976, 8.099], [7.587, 2.212, 13.032], [5.648, 7.048, 6.723], [1.409, 3.101, 6.882], [4.625, 6.172, 13.069], [6.904, 7.275, 5.671], [3.88, 1.217, 13.038], [2.41, 7.297, 12.173], [8.52, 2.298, 8.344], [3.745, 0.702, 14.535], [5.104, 8.273, 11.734], [2.857, 6.079, 8.188], [9.535, 0.979, 11.598], [1.244, 6.172, 11.797], [6.69, 1.296, 12.072], [10.15, 6.533, 11.717], [2.321, 9.095, 10.06], [10.346, 3.455, 6.624], [1.143, 9.414, 5.935], [2.774, 2.438, 12.846], [10.31, 10.061, 11.74], [4.306, 6.373, 6.067], [8.108, 4.556, 7.123], [7.948, 8.412, 7.756], [8.141, 2.042, 5.871], [6.85, 10.179, 12.203], [7.797, 2.728, 9.731], [8.966, 3.291, 10.713], [1.526, 5.723, 10.28], [4.045, 7.068, 11.873], [8.178, 8.204, 6.135], [6.548, 8.854, 11.301], [1.36, 10.481, 8.34], [1.685, 6.778, 5.941], [2.924, 1.27, 10.093], [6.426, 9.354, 9.758], [3.747, 10.405, 12.08], [8.206, 0.493, 6.425], [6.148, 6.028, 7.872], [10.04, 2.516, 11.618], [6.993, 0.261, 7.52], [1.677, 4.938, 12.81], [2.625, 10.421, 10.95], [1.627, 2.932, 8.469], [8.802, 3.104, 6.948], [10.202, 9.286, 10.282], [5.395, 8.51, 7.453], [6.852, 3.969, 9.374], [6.945, 1.611, 10.487], [4.131, 6.303, 10.451], [9.749, 0.4, 6.939], [2.838, 5.842, 6.594], [2.222, 2.706, 9.93], [8.557, 6.358, 11.166], [7.945, 5.246, 12.155], [6.639, 9.308, 8.188], [1.596, 1.596, 6.249], [2.441, 3.793, 13.652], [2.412, 4.269, 6.309], [7.752, 7.769, 11.421], [9.486, 9.033, 15.915], [9.667, 7.594, 5.945], [8.064, 9.692, 5.43], [3.002, 5.47, 9.673], [0.899, 9.18, 9.19], [7.376, 5.182, 8.44], [8.344, 5.999, 9.547], [9.886, 3.153, 13.168], [3.318, 3.904, 10.005], [4.672, 7.54, 21.783], [4.342, 9.29, 23.594], [3.193, 11.04, 23.168], [7.151, 5.79, 23.547], [8.938, 2.572, 15.778], [9.595, 9.293, 23.591], [7.193, 11.044, 21.588], [3.226, 9.531, 19.477], [0.53, 2.29, 22.061], [1.173, 7.857, 17.664], [5.786, 5.789, 22.069], [8.563, 9.327, 19.684], [3.196, 4.04, 23.165], [1.898, 5.796, 23.544], [6.025, 8.077, 17.744], [7.199, 7.534, 21.586], [5.953, 9.196, 19.97], [7.409, 10.999, 19.454], [4.669, 4.04, 21.774], [4.668, 11.043, 21.783], [9.92, 7.544, 21.778], [1.897, 2.29, 23.534], [9.594, 5.796, 23.594], [4.804, 2.234, 18.214], [3.321, 6.31, 16.036], [8.449, 7.54, 23.171], [5.784, 2.292, 22.072], [9.592, 2.286, 23.589], [8.448, 4.041, 23.176], [0.669, 9.268, 19.88], [1.944, 4.044, 21.581], [2.814, 4.242, 16.463], [2.493, 10.816, 15.977], [7.2, 4.041, 21.589], [3.24, 2.082, 19.444], [9.92, 4.044, 21.785], [1.704, 8.965, 15.216], [5.379, 5.797, 14.798], [9.914, 11.04, 21.773], [7.153, 9.29, 23.539], [7.402, 8.614, 16.168], [1.944, 11.037, 21.58], [1.948, 7.54, 21.581], [7.567, 4.113, 16.671], [7.25, 7.71, 19.401], [4.338, 2.295, 23.593], [2.054, 7.644, 19.472], [3.196, 7.539, 23.169], [1.284, 4.135, 17.616], [1.952, 3.868, 19.451], [9.946, 9.226, 18.006], [3.748, 4.186, 14.56], [8.536, 2.034, 19.824], [8.551, 7.673, 17.802], [0.535, 5.794, 22.066], [1.398, 3.464, 14.937], [1.901, 9.292, 23.538], [6.622, 2.435, 16.968], [3.36, 2.193, 16.743], [8.447, 11.04, 23.17], [7.15, 2.294, 23.548], [1.877, 11.044, 19.486], [3.591, 9.303, 16.871], [4.34, 5.786, 23.588], [0.534, 9.294, 22.063], [5.782, 9.292, 22.069], [3.751, 7.152, 18.617], [0.792, 2.322, 19.954], [1.221, 5.781, 19.923], [7.121, 4.549, 14.642], [5.49, 10.884, 18.242], [6.05, 2.53, 19.853], [7.994, 3.88, 13.192], [1.091, 10.719, 17.654], [4.975, 5.899, 18.335], [5.235, 1.868, 12.506], [2.524, 7.891, 16.428], [7.807, 1.201, 16.288], [4.674, 9.221, 18.43], [7.624, 3.487, 19.87], [5.855, 5.251, 16.866], [6.035, 6.013, 19.769], [8.046, 4.488, 18.515], [1.316, 0.103, 11.87], [9.962, 9.281, 13.085], [10.423, 2.428, 14.766], [8.476, 10.777, 17.659], [7.045, 10.388, 15.49], [3.9, 4.376, 18.321], [0.111, 9.552, 14.674], [0.604, 0.803, 14.912], [6.555, 7.345, 14.955]]}, "run_times": ["melt and quench of 2 cells with the learned potential PET-MAD, 64 runs (164 atoms): 2,243 to 5,578 s each on 4 vCPUs (AMD EPYC, Intel Xeon).", "r²SCAN relaxation, 128 runs (164 atoms): 92 to 671 s each on 16 vCPUs (AMD EPYC, Intel Xeon).", "HSE06 single point, 4 runs (164 atoms): 344 to 856 s each on 16 vCPUs (AMD EPYC, Intel Xeon)."]}